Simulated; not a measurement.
{"formula": "BaSrMg2Ge2", "space_group": "P4mm", "property": "plasma frequency and Fermi velocity", "method": {"name": "r²SCAN", "program": "The DFT code and BoltzTraP2 26.3.1", "known_error": "In our tests on 28 metals, its plasma frequencies missed the measured ones by 13% in the median and were mostly too high, most of all in the magnets Fe and FeSn, at 1.7 and 2.6 times the measured."}, "notes": ["BoltzTraP2 interpolated the bands from 784 irreducible k-points. The sums over the Fermi surface are at 300 K, without spin–orbit coupling. The plasma frequency is Drude's, unscreened. All electrons are taken to have one mean free path λ, which isn't calculated. Correlations that make electrons heavier are left out."], "caution": "Some of these results are doubtful; see the notes after them.", "values": {"plasma_frequency_eV": 0.93, "rms_fermi_velocity_1e5_m_per_s": 4.19, "resistivity_times_mean_free_path_1e-16_ohm_m2": 251, "lowest_plasma_frequency_eV": 0.51, "highest_plasma_frequency_eV": 1.08, "resistivity_times_mean_free_path_along_best_axis_1e-16_ohm_m2": 192, "resistivity_times_mean_free_path_along_worst_axis_1e-16_ohm_m2": 658}, "structure": {"cell": {"a": 4.617, "c": 7.762}, "sites": [["Ba", "1a", 0, 0, 0], ["Sr", "1b", 0.5, 0.5, 0.3253], ["Mg", "2c", 0.5, 0, 0.656], ["Ge", "1a", 0, 0, 0.4428], ["Ge", "1b", 0.5, 0.5, 0.865]], "relaxed_in": "r²SCAN", "starting_structure": "a calculated one from the Open Quantum Materials Database"}, "ground_state": {"method": "r²SCAN", "program": "dft", "energy_above_hull_meV_per_atom": 8, "magnetic_order": "none"}, "notes_on_the_results": {"notes": ["The plasma frequency is 1.08 eV in the ab plane and 0.51 along c, with a root mean square of 0.93. On their own k-mesh, these sums have 0.052 states per eV and atom at the Fermi level.", "The resistivity times λ is 192 × 10⁻¹⁶ Ω m² in the ab plane and 658 along c, with a harmonic mean of 251.", "In this method it has few carriers, whose number rests on a slight overlap of the bands, so these figures are only rough."]}, "run_times": {"this_property": ["r²SCAN single point with band energies, 2 runs (6 atoms, 294 k-points): 22 s (bands at 54 k-points) and 25 s (bands at 128 k-points) on 4 vCPUs (AMD EPYC).", "r²SCAN single point with band energies, 5 runs (6 atoms, 294 k-points): from 10 s (bands at 300 k-points) to 18 s (bands at 784 k-points) on 16 vCPUs (AMD EPYC), summing to 62 s.", "BoltzTraP2, band interpolation and Boltzmann transport, 4 runs (6 atoms, 3 bands): from 3 s (54 irreducible k-points) to 7 s (784 irreducible k-points) on 4 vCPUs (AMD EPYC), summing to 17 s.", "Together these used 21 vCPU-minutes."]}}